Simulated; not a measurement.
{"formula": "CdTe", "space_group": "Fm-3m", "property": "electron–phonon coupling and superconductivity", "method": {"name": "Harmonic phonons and their coupling to the electrons by linear response in PBEsol, with spin–orbit coupling, and then the isotropic Eliashberg equations, with an assumed μ* of 0.13, the conventional value (arXiv:cond-mat/9604124), which we take at the phonons' root mean square energy", "program": "dft", "known_error": "In our tests on 11 heavy superconductors it gave 0.4 to 3.4 times the measured transition temperatures, and typically 0.8 times."}, "notes": ["The mesh of phonons stands for a supercell 17 Å wide. The electrons' smearing of 0.4 eV, with which the phonons were calculated, can hide a weak charge-density wave. For the sums over the Fermi surface, the phonons and their coupling were interpolated onto a much denser mesh.", "Our own script gets the gap at 0 K, which is Δ and not 2Δ, from the isotropic transition by Mitrović's fit, the coherence length from that gap, and the penetration depth from λ and the plasma energy, as means over directions for a crystal without defects.", "It's in PBEsol since we don't run r²SCAN's linear response with spin–orbit coupling."], "caution": "Some of these results are doubtful; see the notes after them.", "values": {"electron_phonon_coupling_lambda": 1.01, "lambda_by_the_element_that_moves": {"Cd": 0.29, "Te": 0.72}, "three_lowest_branches_share_of_lambda_percent": 80, "most_strongly_coupled_share_of_the_zone_that_gives_half_of_lambda_percent": 25, "superconducting_temperature_K": 4.4, "superconducting_temperature_at_other_mu_star_K": {"0.10": 5.3, "0.16": 3.6}, "superconducting_temperature_anisotropic_K": 5.8, "superconducting_temperature_by_mcmillans_formula_K": 4.5, "superconducting_temperature_by_allen_and_dynes_formula_K": 4.8, "superconducting_gap_meV": 0.73, "gap_spread_percent": 81, "london_penetration_depth_nm": 67, "coherence_length_nm": 77, "sommerfeld_coefficient_with_phonon_enhancement_mJ_per_K2_per_mol_of_formula_units": 5.8, "states_of_both_spins_at_fermi_level_per_eV_per_atom": 0.61, "plasma_energy_eV": 4.2, "root_mean_square_fermi_speed_1e6_m_per_s": 0.54, "coupling_weighted_logarithmic_mean_phonon_energy_meV": 6.4, "coupling_weighted_root_mean_square_phonon_energy_meV": 7.7, "lambda_times_mean_square_phonon_energy_meV2": 60, "phonon_energy_below_which_half_of_lambda_lies_meV": 5.8, "highest_phonon_energy_meV": 16}, "structure": {"cell": {"a": 6.044}, "sites": [["Cd", "4a", 0, 0, 0], ["Te", "4b", 0.5, 0.5, 0.5]], "relaxed_in": "r²SCAN+rVV10", "starting_structure": "a calculated one from the Materials Project"}, "ground_state": {"method": "r²SCAN+rVV10", "program": "dft", "energy_above_hull_meV_per_atom": 119, "magnetic_order": "none"}, "notes_on_the_results": {"notes": ["A separate calculation in r²SCAN, without spin–orbit coupling, found an imaginary harmonic phonon, of 2.5i meV. So the crystal may distort, or its softest phonons may depend much on the method or the meshes, and these values may be well off.", "The values aren't for the structure given, but for the one to which it relaxes again in PBEsol without dispersion forces or spin–orbit coupling, where its volume is 2.2% smaller.", "The density of states is averaged over much less than 0.1 eV, and a mean over that range differs from it.", "The anisotropic transition temperature is from equations that let the gap vary over the Fermi surface, and follow the density of states away from the Fermi level. At a quarter of that temperature, the middle 90% of the states at the Fermi level have gaps of 0.69 to 1.37 meV, a spread of 81% of their mean. Those gaps fall into two groups, with about 85% of the states near 0.75 and the rest near 1.34 meV.", "The isotropic gap and coherence length may be far off in a crystal with two groups of gaps.", "With an eighth of the points on the mesh for the Fermi surface, λ comes out within 1%, and the transition within 0.1 K. The full mesh's density of states is within 3% of the converged one. There were 2 runs, in which the phonons' mesh, the k-points and the Fermi surface's mesh stood for supercells of the following widths. At 13, 38 and 102 Å, the softest phonons depended much on their interpolation, and λ was 1.02. The run at 17, 34 and 110 Å gave this result. Correcting the interpolated phonons on a finer mesh of k-points moves λ by an estimated 26%, so it is rougher than usual.", "The Fermi level lies on a narrow peak, where the density of states is 35% above its mean over about 0.2 eV either way. The smeared phonons don't feel that peak, and scattering would wash it out, so λ may be too high.", "The remaining notes are on the crystal's structure and ground state.", "The crystal lies 119 meV per atom above another structure of this formula, a measured one (COD 9008840) in space group F-43m."]}, "run_times": {"this_property": ["PBEsol single point (2 atoms, 6×6×6 k-mesh): 8 s on 4 vCPUs (Intel Xeon).", "PBEsol relaxation, 2 runs (2 atoms, 4 steps): 12 s (16×16×16 k-mesh) and 14 s (12×12×12 k-mesh) on 4 vCPUs (Intel Xeon).", "PBEsol+SOC DFPT electron–phonon coupling with its ground state, Boltzmann resistivity and Eliashberg equations (2 atoms, 9×9×9 k-mesh, 3×3×3 q-mesh, 24×24×24 fine k- and q-mesh): 13 min on 16 vCPUs (Intel Xeon).", "PBEsol+SOC DFPT electron–phonon coupling with its ground state, Boltzmann resistivity and Eliashberg equations (2 atoms, 8×8×8 k-mesh, 4×4×4 q-mesh, 26×26×26 fine k- and q-mesh): 1.7 min on 60 vCPUs (Intel Xeon).", "Together these used 5.3 vCPU-hours."]}}